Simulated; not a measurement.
{"formula": "La2MgMoO6", "space_group": "P-1", "property": "surface energy and band edges", "of": {"face": "(0 1 0)", "terminations": ["Mg, with O at 0.74 Å beneath it as cut", "O, with La at 0.47 Å beneath it as cut"]}, "method": {"name": "r²SCAN+U (U = 2.7 eV on Mo) on a slab", "program": "dft"}, "notes": ["The slab's two sides differ, so its energy and stress are their means, and any pair of numbers is in the order of the terminations.", "The slab is bare and stoichiometric. A learned potential (PET-OMat) chose its cut and starting positions, from which r²SCAN+U relaxed it, with its middle held.", "The remaining notes are on the crystal's structure and ground state.", "The gap in r²SCAN+U may be too narrow, but a U on Mo or W can also open a gap in a crystal that is really a metal.", "r²SCAN+U can choose the wrong magnetic order, or give one to a crystal that really has none."], "caution": "Some of these results are doubtful; see the notes after them.", "structure": {"cell": {"a": 5.607, "b": 5.604, "c": 5.598, "alpha": 90.17, "beta": 118.8, "gamma": 119.79}, "sites": [["La", "2i", 0.4898, 0.7377, 0.2357], ["Mg", "1a", 0, 0, 0], ["Mo", "1g", 0, 0.5, 0.5], ["O", "2i", 0.0138, 0.6993, 0.8088], ["O", "2i", 0.0888, 0.8392, 0.3488], ["O", "2i", 0.4966, 0.3063, 0.1987]], "relaxed_in": "r²SCAN+U (U = 2.7 eV on Mo)", "starting_structure": "a calculated one from the Alexandria database", "slab": {"atoms": 100, "thickness_A": 23.0, "surface_cell": {"a": 5.6, "b": 9.83, "gamma": 88.9}}}, "values": {"mean_surface_energy_J_per_m2": null, "ionisation_energy_eV": null, "electron_affinity_eV": null}, "ground_state": {"method": "r²SCAN+U", "program": "dft", "energy_above_hull_meV_per_atom": 0, "magnetic_order": "antiferromagnetic"}, "notes_on_the_results": {"notes": ["More than 3.5 Å below the face, neighbouring atoms move 0.5 Å against each other as the slab relaxes, so it may no longer be a piece of this crystal. So its figures are unreliable, and none is given as a value.", "The cut breaks 14.5 La–O (2.39 to 3.12 Å) and 10.9 Mg–O (2.05 to 2.10 Å) bonds per nm², besides 7.3 La–O (3.18 Å) contacts, for the two new faces together.", "In the slab's middle, the orbitals that have a U started from the crystal's own filling. Near its faces they went on from a thinner slab's, which had started from that too. The free atoms were slightly shaken. Some or all of the outer Mo ions ended in another filling than the crystal's. The outer ions' other fillings weren't searched, and one may lie lower.", "The remaining notes are on the crystal's structure and ground state.", "Learned potentials relaxed some other structures of this formula and put them higher, and DFT didn't calculate them, so one may still be lower."], "on_the_method": {"known_error": "None applies, since it gives no value."}}, "run_times": {"this_property": ["The learned potential PET-OMat, first guess at the structure, which DFT may not use (20 atoms): 11 s on 4 vCPUs (AMD EPYC).", "The learned potential PET-OMat, screening and relaxations of candidate slabs, 3 runs (at most 96 atoms): from 94 s (1 face) to 4.5 min (12 faces) on 16 vCPUs (Intel Xeon), summing to 7.6 min.", "r²SCAN+U relaxation in a fixed cell, 11 runs (spin-polarised): from 37 s (20 atoms, 72 k-points, 5 steps) to 12 min (60 atoms, 6 k-points, cell with vacuum, 29 steps) on 16 vCPUs, summing to 52 min.", "r²SCAN+U single point, 14 runs (spin-polarised): from 11 s (20 atoms, 54 k-points) to 9.8 min (100 atoms, 12 k-points, cell with vacuum) on 16 vCPUs, summing to 41 min.", "r²SCAN+U single point with band energies, 3 runs (spin-polarised): from 10 s (20 atoms, 36 k-points, bands at 1 k-point) to 7.6 min (120 atoms, 6 k-points, bands at 17 k-points, cell with vacuum) on 16 vCPUs, summing to 15 min.", "HSE06 single point with band energies, 2 runs (20 atoms, 36 k-points, bands at 2 k-points, spin-polarised): 63 to 67 s each on 16 vCPUs.", "PBEsol+U single point, 2 runs (20 atoms, 12 k-points, spin-polarised): 7 to 8 s each on 4 vCPUs (AMD EPYC).", "PBEsol+U search for the lowest filling of the orbitals (20 atoms, 12 k-points, spin-polarised, light settings): 46 s on 4 vCPUs (AMD EPYC).", "HSE06 single point (80 atoms, 4 k-points, spin-polarised, cell with vacuum): 2.5 h on 32 vCPUs (AMD EPYC).", "Together these used 113 vCPU-hours.", "These runs were for 5 cuts of its faces together."]}}